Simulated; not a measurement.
{"formula": "GaCrIrO6", "space_group": "P4_2nm", "property": "Bader charges", "method": {"name": "r²SCAN+U (U = 1 eV on Cr), with Bader's analysis of the density", "program": "our DFT code", "known_error": "In our tests on over 100 crystals, our DFT code's and VASP's mean charges of an element differed by 0.01 e in the median, and by about 0.3 e at most, in perchlorates, where our DFT code's match a calculation with all the electrons."}, "notes": ["A Bader charge is not an oxidation state: in a salt it's usually smaller, and in an alloy it also counts how the atoms share the space.", "Our own script averages the atoms' charges, and gives any maximum of the density on a bond between two like atoms of a non-metal or metalloid to those atoms.", "The values leave out spin–orbit coupling.", "The remaining notes are on the crystal's structure and ground state.", "With spin–orbit coupling a gap in r²SCAN+U is usually too narrow, so it needn't be nearer the real one than the gap without.", "The magnetic orders were compared without spin–orbit coupling, which is strong on Ir, and can change which is lowest.", "r²SCAN+U can choose the wrong magnetic order, or give one to a crystal that really has none."], "caution": "The crystal's structure or ground state is in some doubt; see the notes after the results.", "values": {"mean_charges_e": {"Ga": 2.04, "Cr": 2.02, "Ir": 2.17, "O": -1.04}, "mean_basin_volumes_Å3": {"Ga": 6.9, "Cr": 7.2, "Ir": 10.9, "O": 11.0}}, "structure": {"cell": {"a": 4.478, "c": 9.069}, "sites": [["Ga", "2a", 0, 0, 0], ["Cr", "2a", 0, 0, 0.3327], ["Ir", "2a", 0, 0, 0.6674], ["O", "4c", 0.1926, 0.1926, 0.4986], ["O", "4c", 0.1966, 0.1966, 0.8323], ["O", "4c", 0.199, 0.199, 0.1683]], "relaxed_in": "r²SCAN+U (U = 1 eV on Cr)", "starting_structure": "a calculated one from the Alexandria database"}, "ground_state": {"method": "r²SCAN+U", "program": "our DFT code", "energy_above_hull_meV_per_atom": 20, "magnetic_order": "antiferromagnetic"}, "notes_on_the_results": {"notes": ["The remaining notes are on the crystal's structure and ground state.", "The crystal has moments on Ir, which has no U, and in our tests on such compounds so narrow a gap in r²SCAN+U was typically a seventh of HSE06's."]}, "run_times": {"this_property": ["Our DFT code, r²SCAN+U single point with Bader charges (36 atoms, 100 k-points, spin-polarised): 44 s on 16 vCPUs (AMD EPYC)."]}}